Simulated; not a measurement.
{"material": "amorphous SiO₂/largely crystalline HfO₂ with an oxide layer of 75% Ba and 25% Mg", "family": "dipole layers between amorphous silica and largely crystalline hafnia", "design": {"dopant": "Ba", "codopant": "Mg", "share": 25}, "added_cations_1e14_per_cm2": {"Ba": 5.44, "Mg": 1.81}, "method": "Learned potentials made this structure. NEP89 quenched the two films, and PET-MAD relaxed them, and then, with every mass set to 25 u, melted the middle of the stack at 5000 K, held it at 3200 K for 4.5 ps, cooled it to 1400 K in 9 ps and then to 100 K, and relaxed it. r²SCAN at 500 eV (PAW, Γ point, dipole correction) then relaxed it for up to 12 steps, towards 0.12 eV/Å. Atoms tagged 0 stayed where the potentials put them, and those tagged 2 moved as one body. The undoped stacks' and crystalline oxides' values were calculated beforehand in the DFT code, with the same PAW files. A threshold shift is the vacuum step of a blank, which is the same stack with a layer of HfO₂, less this stack's.", "check_against_measurements": "This method missed its check: for six elements, differences between mean shifts were 0.32 V off, where 0.25 was allowed and predicting no change gives 0.44. That supports a large change's direction, and not its size. The other quantities are unchecked. No measured shift was compared for Ba.", "limits": "There is no silicon channel, gate metal or fixed charge, and the layer was put at the interface by hand. The potentials have no explicit long-range electrostatics. PET-MAD's energies favour large dipoles more than r²SCAN's do, so it probably exaggerates differences between layers. The slab's free faces can set its gap. The melt's height is fixed by an assumed volume for each oxide, which the added thickness mostly repeats.", "note": "This is one small glass. Its step scatters from glass to glass by 0.6 to 1.2 V, depending on the layer, so only the mean of many is a prediction. A state's shares are as the DFT code divides it among the atoms, and another division would give other shares.", "zero_of_the_shifts": "The blank only adds HfO₂ to HfO₂, which should shift nothing, yet its vacuum step lies 0.26 ± 0.05 V from that of the stack with no layer, for an unknown cause. So the zero of these shifts is unsure by about that much, and those from the blank were mostly more negative than the measured ones.", "threshold_shift_of_all_cells_V": {"mean": -1.314, "standard_error": 0.082, "cells": 126, "mean_from_the_stack_with_no_layer": -1.048}, "r2SCAN": {"vacuum_step_hafnia_less_silica_eV": -0.284, "slab_gap_eV": 3.836, "highest_filled_state_shares": {"O": 0.95, "Si": 0.0, "Hf": 0.05, "Ba": 0.0, "Mg": 0.0}, "lowest_empty_state_shares": {"O": 0.59, "Si": 0.27, "Hf": 0.04, "Ba": 0.1, "Mg": 0.0}, "threshold_shift_V": -0.887, "largest_force_left_eV_per_angstrom": 0.085, "dopants": {"Ba": {"effective_coordination_number": 4.99, "oxygen_bond_angstrom": 2.656, "share_of_its_oxygens_on_Si": 0.52, "share_of_its_oxygens_on_Hf": 0.52}, "Mg": {"effective_coordination_number": 5.04, "oxygen_bond_angstrom": 2.056, "share_of_its_oxygens_on_Si": 0.27, "share_of_its_oxygens_on_Hf": 0.82}}, "Si_O_Si_bridges": 44, "oxygens_on_one_Si": 8, "O_O_bonds": 0}, "structure_from_the_learned_potentials": {"cell_angstrom": [10.5, 10.5, 29.0], "elements": "O O O O O Si Si O O O O O O O Si O O Si O O O Si Si Si Si O O Si O O O Si O Si O O O O O O O Si O O O Si O Si O O Si Si O O Si O Si O O Si Si O O O Si O Si O O Si O Si Hf Hf Hf Hf Hf O O O O Hf O O Hf O Hf Hf Hf O O O O Hf O Hf O O O O O O O O O O O O O O O Hf Hf O Hf O Hf O O O Hf O Hf O O O O Hf O Hf O Hf Hf Hf O O O O O O O O O Hf O Ba O Ba Ba Mg Ba Ba Ba O O O O O Mg O", "tags": "1110111100111110000111101000101100000110110110000100000100101100011000012121212121222121221112221112222122112112122122121111221111112122122122111111111111111111", "positions_angstrom": [[4.063, 3.762, 12.296], [2.027, 7.428, 10.314], [2.389, 4.786, 9.837], [6.349, 4.383, 5.623], [6.939, 8.979, 9.146], [1.887, 5.846, 10.961], [1.274, 6.677, 14.923], [5.298, 6.161, 11.81], [3.03, 7.819, 5.976], [0.044, 4.913, 8.354], [2.429, 10.092, 10.329], [8.966, 3.098, 12.014], [0.996, 10.454, 12.416], [7.42, 4.878, 11.071], [4.782, 2.355, 11.853], [4.617, 9.996, 6.144], [5.6, 1.878, 5.63], [1.66, 4.864, 8.41], [2.139, 3.711, 7.378], [1.58, 7.915, 13.927], [8.057, 10.019, 11.527], [7.503, 3.26, 11.158], [2.41, 8.762, 9.306], [7.954, 4.515, 5.888], [6.606, 6.238, 10.833], [3.749, 8.804, 8.324], [10.024, 2.492, 7.309], [2.183, 3.877, 5.757], [6.98, 2.773, 9.645], [4.959, 3.397, 7.703], [6.93, 1.287, 18.278], [10.324, 3.421, 11.129], [3.728, 3.622, 5.327], [8.817, 10.15, 6.024], [9.662, 0.844, 5.292], [1.021, 2.878, 5.162], [1.15, 9.013, 8.322], [6.391, 2.6, 12.149], [6.345, 6.485, 9.236], [2.187, 6.271, 7.815], [0.476, 4.951, 11.383], [4.226, 5.314, 12.776], [5.723, 0.973, 8.102], [7.533, 7.498, 11.31], [4.15, 1.221, 12.791], [6.803, 7.678, 8.174], [1.872, 5.429, 5.348], [10.202, 9.527, 8.806], [5.679, 7.827, 7.006], [4.411, 5.451, 14.334], [5.149, 3.364, 6.075], [10.038, 2.383, 5.681], [9.385, 9.998, 7.525], [8.171, 4.303, 7.503], [5.798, 0.552, 6.52], [4.567, 2.201, 10.213], [9.48, 3.697, 8.251], [8.848, 3.365, 5.141], [1.001, 2.248, 11.2], [4.233, 8.568, 6.81], [7.913, 8.896, 10.457], [9.488, 3.201, 9.752], [7.244, 10.468, 6.14], [8.555, 5.945, 5.371], [9.135, 7.288, 6.09], [2.813, 5.993, 12.247], [5.551, 2.378, 8.91], [8.223, 7.359, 7.449], [0.26, 7.228, 6.268], [1.817, 6.752, 6.304], [8.934, 8.699, 5.289], [1.102, 0.545, 10.939], [0.918, 1.384, 23.422], [5.049, 4.926, 19.691], [3.513, 3.135, 22.338], [2.439, 6.783, 18.444], [8.761, 6.634, 22.314], [6.232, 3.162, 19.921], [2.397, 4.883, 22.042], [8.976, 6.502, 20.261], [7.642, 4.885, 22.03], [2.524, 3.153, 18.412], [4.884, 3.139, 23.811], [7.326, 10.129, 23.848], [6.178, 1.383, 23.434], [9.26, 10.284, 19.946], [3.514, 6.636, 22.335], [8.67, 1.484, 16.203], [8.759, 10.134, 22.313], [2.07, 3.132, 23.859], [7.464, 3.029, 16.296], [6.262, 6.61, 20.115], [4.134, 1.438, 18.206], [6.178, 4.884, 23.431], [10.128, 3.134, 23.789], [0.923, 4.882, 23.424], [2.154, 6.86, 16.336], [10.131, 1.656, 14.997], [3.727, 6.642, 20.173], [4.923, 1.391, 21.852], [4.924, 8.385, 21.851], [7.327, 6.635, 23.845], [2.069, 6.635, 23.851], [3.884, 8.303, 18.186], [7.643, 8.384, 22.027], [10.17, 1.388, 21.833], [1.044, 3.216, 19.976], [8.957, 3.125, 20.146], [10.171, 8.388, 21.834], [3.742, 5.064, 18.089], [8.19, 10.11, 16.452], [6.18, 8.382, 23.429], [7.733, 6.609, 18.714], [7.326, 3.136, 23.847], [0.922, 8.386, 23.422], [6.377, 10.02, 19.999], [3.512, 10.138, 22.334], [4.882, 10.138, 23.806], [1.223, 4.769, 18.01], [2.068, 10.135, 23.855], [10.371, 1.581, 19.708], [1.397, 8.794, 18.525], [5.347, 1.302, 19.784], [6.551, 8.244, 18.195], [10.129, 6.636, 23.789], [4.882, 6.636, 23.811], [8.994, 4.958, 18.197], [5.134, 8.334, 19.758], [6.498, 4.981, 18.183], [2.893, 10.161, 18.147], [1.025, 6.595, 19.836], [10.447, 4.928, 19.684], [8.76, 3.135, 22.314], [7.644, 3.288, 18.47], [2.395, 1.387, 22.039], [10.171, 4.883, 21.836], [3.828, 10.144, 20.148], [2.398, 8.388, 22.041], [4.921, 4.889, 21.851], [2.924, 3.127, 16.349], [10.126, 10.14, 23.788], [7.642, 1.384, 22.036], [9.078, 8.183, 18.266], [7.796, 9.806, 18.487], [1.545, 5.103, 14.606], [1.833, 2.341, 14.024], [3.725, 3.237, 20.115], [9.648, 8.698, 13.025], [0.296, 9.227, 16.339], [3.23, 5.053, 15.908], [3.366, 9.156, 12.888], [9.862, 4.503, 15.88], [4.95, 1.703, 15.858], [9.41, 8.507, 9.794], [2.896, 10.368, 16.192], [1.505, 1.175, 18.561], [10.165, 6.917, 15.201], [0.008, 0.325, 9.772], [10.39, 8.255, 19.81], [9.481, 2.037, 17.897]]}, "structure_after_r2SCAN": {"cell_angstrom": [10.5, 10.5, 29.0], "elements": "O O O O O Si Si O O O O O O O Si O O Si O O O Si Si Si Si O O Si O O O Si O Si O O O O O O O Si O O O Si O Si O O Si Si O O Si O Si O O Si Si O O O Si O Si O O Si O Si Hf Hf Hf Hf Hf O O O O Hf O O Hf O Hf Hf Hf O O O O Hf O Hf O O O O O O O O O O O O O O O Hf Hf O Hf O Hf O O O Hf O Hf O O O O Hf O Hf O Hf Hf Hf O O O O O O O O O Hf O Ba O Ba Ba Mg Ba Ba Ba O O O O O Mg O", "tags": "1110111100111110000111101000101100000110110110000100000100101100011000012121212121222121221112221112222122112112122122121111221111112122122122111111111111111111", "positions_angstrom": [[4.121, 3.722, 12.324], [2.017, 7.452, 10.259], [2.417, 4.808, 9.815], [6.349, 4.383, 5.623], [6.877, 9.018, 9.068], [1.936, 5.909, 10.924], [1.19, 7.002, 14.526], [5.447, 6.015, 11.772], [3.03, 7.819, 5.976], [0.044, 4.913, 8.354], [2.476, 10.173, 10.241], [9.084, 3.157, 12.022], [1.149, 10.695, 12.386], [7.65, 4.95, 10.943], [4.926, 2.379, 11.832], [4.617, 9.996, 6.144], [5.6, 1.878, 5.63], [1.66, 4.864, 8.41], [2.139, 3.711, 7.378], [1.547, 8.039, 13.36], [7.867, 10.184, 11.378], [7.663, 3.32, 11.049], [2.425, 8.799, 9.316], [7.954, 4.515, 5.888], [6.706, 6.24, 10.789], [3.749, 8.804, 8.324], [10.024, 2.492, 7.309], [2.183, 3.877, 5.757], [7.019, 2.817, 9.574], [4.959, 3.397, 7.703], [6.785, 1.756, 17.789], [10.403, 3.486, 11.089], [3.728, 3.622, 5.327], [8.817, 10.15, 6.024], [9.662, 0.844, 5.292], [1.021, 2.878, 5.162], [1.15, 9.013, 8.322], [6.52, 2.745, 12.072], [6.367, 6.478, 9.207], [2.187, 6.271, 7.815], [0.513, 5.022, 11.332], [4.302, 5.298, 12.704], [5.723, 0.973, 8.102], [7.48, 7.594, 11.264], [4.405, 1.255, 12.836], [6.803, 7.678, 8.174], [1.872, 5.429, 5.348], [10.202, 9.527, 8.806], [5.679, 7.827, 7.006], [4.462, 5.446, 14.273], [5.149, 3.364, 6.075], [10.038, 2.383, 5.681], [9.385, 9.998, 7.525], [8.171, 4.303, 7.503], [5.798, 0.552, 6.52], [4.63, 2.219, 10.216], [9.48, 3.697, 8.251], [8.848, 3.365, 5.141], [1.097, 2.352, 11.009], [4.233, 8.568, 6.81], [7.81, 8.985, 10.396], [9.438, 3.23, 9.768], [7.244, 10.468, 6.14], [8.555, 5.945, 5.371], [9.135, 7.288, 6.09], [2.941, 5.988, 12.139], [5.582, 2.388, 8.9], [8.223, 7.359, 7.449], [0.26, 7.228, 6.268], [1.817, 6.752, 6.304], [8.934, 8.699, 5.289], [1.224, 0.633, 10.862], [0.784, 1.849, 22.963], [4.941, 5.375, 19.242], [3.378, 3.599, 21.878], [2.308, 7.233, 18.033], [8.627, 7.099, 21.855], [6.115, 3.615, 19.459], [2.262, 5.347, 21.583], [8.836, 6.947, 19.79], [7.507, 5.35, 21.571], [2.367, 3.569, 18.039], [4.749, 3.603, 23.352], [7.191, 10.593, 23.388], [6.043, 1.847, 22.975], [9.118, 10.742, 19.495], [3.379, 7.1, 21.876], [8.506, 1.859, 15.771], [8.625, 10.598, 21.854], [1.936, 3.596, 23.4], [7.398, 3.505, 15.818], [6.131, 7.065, 19.647], [4.006, 1.866, 17.722], [6.044, 5.348, 22.972], [9.993, 3.598, 23.33], [0.788, 5.346, 22.965], [2.119, 7.337, 15.873], [10.024, 1.806, 14.657], [3.599, 7.116, 19.705], [4.788, 1.855, 21.393], [4.789, 8.849, 21.392], [7.192, 7.099, 23.386], [1.934, 7.099, 23.392], [3.761, 8.781, 17.7], [7.508, 8.848, 21.568], [10.036, 1.852, 21.374], [0.888, 3.674, 19.529], [8.826, 3.589, 19.682], [10.036, 8.853, 21.375], [3.63, 5.496, 17.665], [7.996, 10.51, 16.037], [6.045, 8.846, 22.97], [7.598, 7.056, 18.248], [7.192, 3.6, 23.388], [0.788, 8.85, 22.963], [6.229, 10.489, 19.548], [3.377, 10.602, 21.875], [4.748, 10.602, 23.347], [1.134, 5.276, 17.592], [1.933, 10.599, 23.396], [10.221, 2.03, 19.27], [1.273, 9.241, 18.092], [5.2, 1.77, 19.321], [6.412, 8.696, 17.744], [9.994, 7.1, 23.33], [4.748, 7.1, 23.352], [8.881, 5.412, 17.707], [4.998, 8.794, 19.296], [6.374, 5.418, 17.72], [2.759, 10.619, 17.694], [0.894, 7.066, 19.415], [10.312, 5.405, 19.227], [8.625, 3.6, 21.855], [7.54, 3.74, 18.029], [2.26, 1.851, 21.58], [10.036, 5.347, 21.377], [3.682, 10.604, 19.676], [2.263, 8.852, 21.582], [4.786, 5.353, 21.392], [2.707, 3.498, 16.033], [9.992, 10.604, 23.329], [7.507, 1.848, 21.577], [8.941, 8.64, 17.829], [7.64, 10.261, 18.063], [1.424, 5.414, 14.334], [1.817, 2.361, 13.91], [3.619, 3.655, 19.676], [9.734, 9.022, 12.717], [0.063, 9.595, 15.972], [3.011, 5.402, 15.644], [3.564, 9.397, 13.642], [9.667, 4.893, 15.348], [4.983, 2.604, 15.421], [9.338, 8.567, 9.794], [2.628, 10.731, 15.691], [1.365, 1.6, 18.158], [10.098, 7.311, 14.823], [0.028, 0.307, 9.806], [10.254, 8.711, 19.378], [9.337, 2.448, 17.449]]}, "run_times": ["melt and quench of 2 cells with the learned potential PET-MAD, 64 runs (160 atoms): 1,938 to 5,224 s each on 4 vCPUs (AMD EPYC, Intel Xeon).", "r²SCAN relaxation, 127 runs (160 atoms): 118 to 1,087 s each on 16 vCPUs (AMD EPYC, Intel Xeon).", "HSE06 single point, 4 runs (160 atoms): 480 to 941 s each on 16 vCPUs (AMD EPYC, Intel Xeon)."]}